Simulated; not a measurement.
{"formula": "Zn2Fe7O12", "space_group": "I4_1/amd", "property": "electric field gradients and quadrupole couplings", "method": {"name": "r²SCAN+U (U = 2.5 eV on Fe)", "program": "dft", "known_error": "In our tests on 74 crystals, none a known magnet or with a U, 83 quadrupole couplings lay typically 10% from the measured ones, but small ones can be far off, and in four salts with nearly degenerate d orbitals Fe's Mössbauer splittings were mostly 1.6 to 3 times too large."}, "notes": ["The gradients are for atoms at rest. Vzz is the tensor's principal value of largest size. A coupling is the size of eQVzz/h, for the isotope's tabulated quadrupole moment Q (Stone, IAEA, INDC(NDS)-0833, 2021). A site's number counts its element's sites in the structure's order.", "The gradients are those of the magnetic state, whose order, uneven filling of the orbitals or slight distortion can give a site a gradient or an asymmetry that the structure's symmetry forbids. Where it makes a site's atoms differ, the largest is given. An NQR line leaves out the hyperfine field of that order, which would split it.", "The remaining notes are on the crystal's structure and ground state.", "In our tests on oxides, the gap in r²SCAN with a U missed measured ones by 0.5 eV on average, and was about as often too wide as too narrow.", "r²SCAN+U can choose the wrong magnetic order, or give one to a crystal that really has none."], "caution": "The crystal's structure or ground state is in some doubt; see the notes after the results.", "values": {"sites": {"Zn": {"Vzz_1e21_V_per_m2": -0.36, "asymmetry": 0.56, "Vzz_axis": "along c", "isotope": "67Zn", "quadrupole_coupling_size_MHz": 1.07, "highest_NQR_line_MHz": 0.304}, "Fe1": {"Vzz_1e21_V_per_m2": 20.2, "asymmetry": 0.0}, "Fe2": {"Vzz_1e21_V_per_m2": -1.43, "asymmetry": 0.01}, "Fe3": {"Vzz_1e21_V_per_m2": -1.55, "asymmetry": 0.47}, "O1": {"Vzz_1e21_V_per_m2": 2.72, "asymmetry": 0.07, "isotope": "17O", "quadrupole_coupling_size_MHz": 1.68, "highest_NQR_line_MHz": 0.505}, "O2": {"Vzz_1e21_V_per_m2": 2.76, "asymmetry": 0.09, "isotope": "17O", "quadrupole_coupling_size_MHz": 1.71, "highest_NQR_line_MHz": 0.512}, "O3": {"Vzz_1e21_V_per_m2": 1.68, "asymmetry": 0.46, "isotope": "17O", "quadrupole_coupling_size_MHz": 1.04, "highest_NQR_line_MHz": 0.301}}}, "structure": {"origin_choice": 2, "cell": {"a": 5.968, "c": 25.561}, "sites": [["Zn", "8e", 0, 0.25, 0.2082], ["Fe", "4a", 0, 0.75, 0.125], ["Fe", "8c", 0, 0, 0], ["Fe", "16h", 0, 0.0003, 0.333], ["O", "16h", 0, 0.0184, 0.4129], ["O", "16h", 0, 0.0183, 0.7467], ["O", "16h", 0, 0.0199, 0.079]], "relaxed_in": "r²SCAN+U (U = 2.5 eV on Fe)", "starting_structure": "a calculated one from the Materials Project"}, "ground_state": {"method": "r²SCAN+U", "program": "dft", "energy_above_hull_meV_per_atom": 6, "magnetic_order": "ferrimagnetic"}, "notes_on_the_results": {"notes": ["The remaining notes are on the crystal's structure and ground state.", "The electrons with a U may settle in several states, and this is the lowest that a search found in this cell."]}, "run_times": {"this_property": ["r²SCAN+U single point with electric field gradients (42 atoms, 100 k-points, spin-polarised): 62 s on 16 vCPUs (AMD EPYC)."]}}